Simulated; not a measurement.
{"formula": "Sc2VO4(AsO4)", "space_group": "I-4m2", "property": "surface energy and band edges", "of": {"face": "(1 0 1)", "terminations": ["Sc, with 2 O at 0.31 Å, O at 0.59 Å and VO at 1.11 Å beneath it as cut", "Sc, with 2 O at 0.31 Å, O at 0.58 Å and OAs at 1.12 Å beneath it as cut"]}, "method": {"name": "r²SCAN on a slab, with HSE06 for the band edges that are marked so", "program": "dft", "known_error": "In our tests on ten faces, ionisation energies were on average 0.4 eV off in HSE06 and 0.8 in r²SCAN, and up to 1.1 and 1.7 too low (MgO), and seven faces' affinities 0.3 and 0.4 eV off on average, and up to 0.9 and 1.2; the surface energy is untested."}, "notes": ["The band edges are the crystal's own, and leave out the face's states in the gap, which either side may hold.", "The cut breaks 19.5 Sc–O (2.13 to 2.34 Å) bonds per nm², for the two new faces together.", "The slab's two sides differ, so its energy and stress are their means, and any pair of numbers is in the order of the terminations.", "The slab is bare and stoichiometric. A learned potential (PET-OMat) chose its cut and starting positions, from which r²SCAN relaxed it, with its middle held. A reconstruction may have been missed.", "The remaining notes are on the crystal's structure and ground state.", "In our tests on thirteen oxides of pentavalent V, the gap in r²SCAN was from 13% narrower than the measured one to 30% wider, and more often wider."], "values": {"mean_surface_energy_J_per_m2": 0.9, "ionisation_energy_eV": [6.79, 7.04], "electron_affinity_eV": [3.24, 3.48], "ionisation_energy_hse06_eV": [7.53, 7.78], "electron_affinity_hse06_eV": [2.76, 3.01], "filled_surface_states_above_valence_top_eV": 0.37, "mean_tensile_surface_stress_averaged_over_directions_N_per_m": 0.2, "outer_atoms_move_out_from_slab_middle_A": [{"Sc": -0.38}, {"Sc": -0.42}]}, "structure": {"cell": {"a": 6.753, "c": 6.119}, "sites": [["Sc", "2a", 0, 0, 0], ["Sc", "2c", 0, 0.5, 0.25], ["V", "2b", 0, 0, 0.5], ["As", "2d", 0, 0.5, 0.75], ["O", "8i", 0.1915, 0, 0.6806], ["O", "8i", 0.3123, 0, 0.0687]], "relaxed_in": "r²SCAN", "starting_structure": "a calculated one, made by putting other elements into a structure from the Materials Project or the Crystallography Open Database and relaxing it with the learned potential PET-OMat", "slab": {"atoms": 60, "thickness_A": 22.7, "surface_cell": {"a": 5.67, "b": 5.67, "gamma": 106.9}}}, "ground_state": {"method": "r²SCAN", "program": "dft", "energy_above_hull_meV_per_atom": 1, "magnetic_order": "none"}, "run_times": {"this_property": ["The learned potential PET-OMat, first guess at the structure, which DFT may not use (12 atoms): 10 s on 4 vCPUs (AMD EPYC).", "The learned potential PET-OMat, screening and relaxations of candidate slabs, 3 runs (at most 128 atoms): from 2.7 min (1 face) to 14 min (13 faces) on 16 vCPUs (AMD EPYC), summing to 21 min.", "r²SCAN relaxation in a fixed cell, 6 runs (9 k-points, cell with vacuum): from 10 s (36 atoms, 5 steps) to 35 s (60 atoms, 6 steps) on 16 vCPUs (AMD EPYC), summing to 2.3 min.", "r²SCAN single point, 7 runs: from 12 s (12 atoms, 96 k-points) to 40 s (36 atoms, 9 k-points, cell with vacuum) on 4 vCPUs, summing to 3.1 min.", "r²SCAN single point, 7 runs (cell with vacuum): from 9 s (36 atoms, 16 k-points) to 28 s (60 atoms, 16 k-points) on 16 vCPUs, summing to 2.4 min.", "r²SCAN single point with band energies, 3 runs (cell with vacuum): from 50 s (60 atoms, 16 k-points, bands at 24 k-points) to 66 s (60 atoms, 16 k-points, bands at 38 k-points) on 16 vCPUs, summing to 3.0 min.", "r²SCAN single point with band energies, 2 runs (12 atoms, bands at 1 k-point): 7 s (32 k-points) and 7 s (45 k-points) on 4 vCPUs (AMD EPYC).", "HSE06 single point (12 atoms, 32 k-points): 7 s on 16 vCPUs (AMD EPYC).", "HSE06 single point, 3 runs (cell with vacuum): from 29 s (36 atoms, 9 k-points) to 37 s (48 atoms, 4 k-points) on 16 vCPUs (AMD EPYC), summing to 98 s.", "Together these used 8.2 vCPU-hours.", "These runs were for 3 cuts of its faces together."]}}